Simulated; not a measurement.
{"formula": "TbErAg2Se4", "space_group": "Cmm2", "property": "self-trapping of a carrier as a small polaron", "of": {"carrier": "electron"}, "method": {"name": "r²SCAN supercell at one k-point, searched from several distortions in PBEsol, with the carrier's self-interaction avoided by taking its energy from an orbital of the distorted, neutral cell and its forces from a run with a twentieth of it", "program": "VASP 6.6.1, with our DFT code for the permittivities", "known_error": "In 34 cases in oxides and halides, of which only three were free holes, it agreed with measurement on whether a carrier traps itself."}, "notes": ["Only a few of the crystal's bonds and sites were distorted, so a trap elsewhere isn't ruled out.", "The remaining notes are on the crystal's structure and ground state.", "Tb and Er are calculated as trivalent, with their 4f electrons held in the core, so those moments and levels are left out. Their PAW files are pslibrary's, regenerated with an added f projector that was set by agreement with VASP.", "r²SCAN puts Cu's and Ag's filled d levels too high, so such a compound's gap is typically 0.6 to 1.1 eV too narrow, and can close."], "structure": {"cell": {"a": 9.553, "b": 9.552, "c": 4.262}, "sites": [["Ag", "4c", 0.25, 0.25, 0], ["Tb", "2a", 0, 0, 0.2108], ["Er", "2b", 0, 0.5, 0.7845], ["Se", "4d", 0.204, 0, 0.7191], ["Se", "4e", 0, 0.3005, 0.2757]], "relaxed_in": "r²SCAN", "starting_structure": "a calculated one from the Open Quantum Materials Database"}, "values": {"trapping_energy_eV": 0.0}, "ground_state": {"method": "r²SCAN", "program": "our DFT code", "energy_above_hull_meV_per_atom": 0, "magnetic_order_without_4f_moments": "none"}, "notes_on_the_results": {"notes": ["The supercell has 48 atoms, and its images lie 9.6 Å apart. In that cell, at one mean-value k-point, away from Γ, VASP relaxed four starting distortions with PBEsol, in which none bound the electron, and then the likeliest of them with r²SCAN. In r²SCAN, at that k-point, the undistorted cell's lowest empty orbital is 46% on Tb, 19% on Er, 18% on Ag and 17% on Se, counting only what lies within spheres about the atoms, which would miss much of it if it is s-like.", "No self-trapped electron was found. From the likeliest starting structure it spread too far to count as localised in both functionals, even when the forces that it exerts on the atoms were artificially increased. So the trapping energy is given as 0. A large polaron, wider than the cell, isn't ruled out.", "A starting distortion around a single atom was calculated for Tb, Er and Ag, and for no other element. The 4f shell of Er and Tb is frozen, so the electron can't go into it here. If it does in the real crystal, it is trapped more deeply."]}, "run_times": {"this_property": ["Our DFT code, r²SCAN single point (8 atoms, 48 k-points): 22 s on 4 vCPUs (Intel Xeon).", "Our DFT code, r²SCAN DFPT Γ-point phonons, permittivity and Born charges with their ground state (8 atoms, 128 k-points, 1,024-point k-mesh for the field's response in a reduced basis): 8.3 min on 16 vCPUs (Intel Xeon).", "pydefect, finite-size charge corrections: 2 s on 4 vCPUs (Intel Xeon)."]}}